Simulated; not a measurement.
{"formula": "K2MgTe2", "space_group": "Ibam", "property": "electric field gradients and quadrupole couplings", "method": {"name": "r²SCAN+rVV10", "program": "dft", "known_error": "In our tests on 74 crystals, 83 quadrupole couplings of various elements lay typically 10% from the measured ones, and within 25% four times in five, though small ones can be far off."}, "notes": ["The gradients are for atoms at rest. Vzz is the tensor's principal value of largest size. A coupling is the size of eQVzz/h, for the isotope's tabulated quadrupole moment Q (Stone, IAEA, INDC(NDS)-0833, 2021).", "Spin–orbit coupling is left out, which can move the gradients at and beside Te. In our tests it moved some heavy elements' by next to nothing, and Bi's in Bi₂Se₃ by over half.", "The remaining notes are on the crystal's structure and ground state.", "The gap in r²SCAN+rVV10 is typically 20 to 30% too narrow, by our tests."], "structure": {"cell": {"a": 7.507, "b": 14.108, "c": 6.974}, "sites": [["K", "8j", 0.1703, 0.3563, 0], ["Mg", "4a", 0, 0, 0.25], ["Te", "8j", 0.2052, 0.1099, 0]], "relaxed_in": "r²SCAN+rVV10", "starting_structure": "a calculated one, made by putting other elements into a structure from the Materials Project or the Crystallography Open Database and relaxing it with the learned potential PET-OMat"}, "values": {"sites": {"K": {"Vzz_1e21_V_per_m2": -0.91, "asymmetry": 0.1, "isotope": "39K", "quadrupole_coupling_size_MHz": 1.33, "highest_NQR_line_MHz": 0.665}, "Mg": {"Vzz_1e21_V_per_m2": -0.29, "asymmetry": 0.16, "Vzz_axis": "along c", "isotope": "25Mg", "quadrupole_coupling_size_MHz": 1.37, "highest_NQR_line_MHz": 0.41}, "Te": {"Vzz_1e21_V_per_m2": -10.3, "asymmetry": 0.36}}}, "ground_state": {"method": "r²SCAN+rVV10", "program": "dft", "energy_above_hull_meV_per_atom": 0, "magnetic_order": "none"}, "run_times": {"this_property": ["r²SCAN+rVV10 single point with electric field gradients (10 atoms, 120 k-points): 31 s on 4 vCPUs (Intel Xeon)."]}}